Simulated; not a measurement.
{"formula": "VCrGaN", "space_group": "P-3m1", "property": "plasma frequency and Fermi velocity", "method": {"name": "r²SCAN", "program": "The DFT code and BoltzTraP2 26.3.1", "known_error": "In our tests on 28 metals, its plasma frequencies missed the measured ones by 13% in the median and were mostly too high, most of all in the magnets Fe and FeSn, at 1.7 and 2.6 times the measured."}, "notes": ["BoltzTraP2 interpolated the bands from 2921 irreducible k-points. The sums over the Fermi surface are at 300 K, without spin–orbit coupling, averaged over magnetic domains. The plasma frequency is Drude's, unscreened. All electrons are taken to have one mean free path λ, which isn't calculated. Correlations that make electrons heavier are left out.", "These are the figures of the magnetic order that is given, and can change much with that order.", "The remaining notes are on the crystal's structure and ground state.", "r²SCAN can give a metal moments that are too large, or that the real one lacks, and can choose the wrong order."], "caution": "The crystal's structure or ground state is in some doubt; see the notes after the results.", "structure": {"cell": {"a": 2.897, "c": 12.913}, "sites": [["V", "2d", "1/3", "2/3", 0.0858], ["Cr", "2d", "1/3", "2/3", 0.4111], ["Ga", "2d", "1/3", "2/3", 0.7518], ["N", "1a", 0, 0, 0], ["N", "1b", 0, 0, 0.5]], "relaxed_in": "r²SCAN", "starting_structure": "a calculated one from the Open Quantum Materials Database"}, "values": {"plasma_frequency_eV": 1.89, "rms_fermi_velocity_1e5_m_per_s": 1.64, "resistivity_times_mean_free_path_1e-16_ohm_m2": 24.8, "lowest_plasma_frequency_eV": 1.22, "highest_plasma_frequency_eV": 2.15, "resistivity_times_mean_free_path_along_best_axis_1e-16_ohm_m2": 19.6, "resistivity_times_mean_free_path_along_worst_axis_1e-16_ohm_m2": 52.2}, "ground_state": {"method": "r²SCAN", "program": "dft", "energy_above_hull_meV_per_atom": 75, "magnetic_order": "antiferromagnetic"}, "notes_on_the_results": {"notes": ["The plasma frequency is 2.15 eV in the ab plane and 1.22 along c, with a root mean square of 1.89. On their own k-mesh, these sums have 0.60 states per eV and atom at the Fermi level.", "The resistivity times λ is 19.6 × 10⁻¹⁶ Ω m² in the ab plane and 52.2 along c, with a harmonic mean of 24.8.", "The remaining notes are on the crystal's structure and ground state.", "A non-collinear magnetic order, of which none was calculated, is likely to be lower.", "In its magnetic order, a distortion strains the crystal by up to 0.3% and shifts atoms by up to 0.04 Å, which is averaged out in the structure that is given."]}, "run_times": {"this_property": ["r²SCAN single point with band energies, 17 runs (32 atoms, 240 k-points, spin-polarised): from 61 s (bands at 63 k-points) to 8.6 min (bands at 320 k-points) on 16 vCPUs, summing to 80 min.", "BoltzTraP2, band interpolation and Boltzmann transport, 5 runs (32 atoms): from 6 s (26 bands, 396 irreducible k-points) to 56 s (26 bands, 2,921 irreducible k-points) on 4 vCPUs (AMD EPYC), summing to 92 s.", "Together these used 22 vCPU-hours."]}}